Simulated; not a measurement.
{"formula": "BaPd3Ag2", "space_group": "P6/mmm", "property": "orbital make-up of the electronic states", "method": {"name": "r²SCAN, with Löwdin's projections of the states", "program": "our DFT code", "known_error": "In our tests on 61 crystals, our DFT code and VASP agreed within 0.05 eV on a centre and 1 point on a share nine times in ten, but another choice of orbitals often changes a share by 10 to 60% of itself, and typically moves a centre by 0.1 eV, or by 0.3 for an early metal's d and 0.7 for a metal's p."}, "notes": ["Our DFT code projects the states on free atoms' orbitals, made orthogonal by Löwdin's method, and our own script averages over energy, so counts and shares are approximate.", "A shell's centre is the mean energy of the middle 80% of its filled states, over all its element's atoms, and its marks are the means around their 10% and 90% points. Its count includes its share of the bonds, so a formally empty shell has one too.", "Energies are from the Fermi level, and states are counted down to −12 eV, or −17 for Ba 5p. A shell may have gaps between its marks, so its centre is a mean and needn't be a level. Weight in a distant band can pull a mark far out, and the centre too.", "Densities of states are of both spins, and are converged to about 5%, except beside narrow peaks and in dips. Those at the Fermi level are averaged over about 0.1 eV, so beside a steep edge they take in its tail.", "The rest of the states lies in shells that aren't named, such as most elements' outer s, or in no orbital, as between the atoms. Most metals' empty p shells aren't projected on, so their neighbours' counts and shares take in part of that weight.", "The empty d shell of Ba is projected on for the shares, and not for the counts.", "The d shell of Ba is wide enough to take in part of the neighbours' states, so its weight at the Fermi level can be too high.", "These states are calculated without spin–orbit coupling, which would split Ba 5p."], "structure": {"cell": {"a": 5.662, "c": 4.419}, "sites": [["Ba", "1a", 0, 0, 0], ["Pd", "3g", 0.5, 0, 0.5], ["Ag", "2c", "1/3", "2/3", 0]], "relaxed_in": "r²SCAN", "starting_structure": "a calculated one from the Alexandria database"}, "values": {"filled_shells": {"Ba 5p": {"electrons_per_atom": 6.0, "centre_eV": -13.36, "lower_mark_eV": -13.4, "upper_mark_eV": -12.6}, "Pd 4d": {"electrons_per_atom": 9.5, "centre_eV": -2.05, "lower_mark_eV": -4.0, "upper_mark_eV": -0.9}, "Ag 4d": {"electrons_per_atom": 9.8, "centre_eV": -4.63, "lower_mark_eV": -5.3, "upper_mark_eV": -2.7}}, "states_at_the_fermi_level_per_eV_per_atom": 0.33, "mean_states_per_eV_per_atom_in_ranges_from_the_fermi_level": {"−1.5 to 0 eV": 1.16, "−0.3 to 0 eV": 0.29, "0 to 0.3 eV": 0.28, "0 to 1.5 eV": 0.27}, "shares_at_the_fermi_level_percent": {"Pd 4d": 53, "Ba 5d": 8, "Ag 4d": 3, "the rest": 37}, "states_at_the_fermi_level_per_eV_per_atom_of_its_element": {"Ba 5d": 0.15, "Pd 4d": 0.35, "Ag 4d": 0.031}}, "ground_state": {"method": "r²SCAN", "program": "our DFT code", "energy_above_hull_meV_per_atom": 4, "magnetic_order": "none"}, "notes_on_the_results": {"notes": ["Within 1.5 eV of the Fermi level the density of states, per eV and atom and averaged over about 0.1 eV, is highest (2.22) at −1.20 eV. Within 1.5 eV of the Fermi level it is lowest (0.21) at +0.45 eV."]}, "run_times": {"this_property": ["Our DFT code, r²SCAN single point with density of states, 2 runs (6 atoms, 392 k-points, 2,940-point k-mesh for the density of states): 25 to 29 s each on 4 vCPUs (AMD EPYC).", "Of these, the runs added for the analysis of the shells (methods run: r²SCAN) used 1.9 vCPU-minutes.", "Of these, the runs added for the analysis of the Fermi level (methods run: r²SCAN) used 1.7 vCPU-minutes.", "A calculation may also rest on runs that weren't added for it."]}}